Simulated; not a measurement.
{"formula": "LiBO2", "space_group": "P2_1/c", "property": "relaxed structure and ground state", "method": {"name": "PBE+D3", "program": "dft", "in_general": "The crystal is relaxed with density functional theory in a plane-wave PAW code, using PBE+D3, with spin. That is PBE, a GGA functional, with the D3(BJ) correction for dispersion forces. DFT starts from a learned potential's guess (PET-MAD or PET-OMat) where that lies near the starting structure, and from the starting structure too where the guess goes far. A few collinear magnetic orders are tried wherever a moment survives, and the relaxation keeps the starting symmetry unless such an order lowers it. All this is at 0 K, for perfectly ordered crystals, without zero-point energy, spin–orbit coupling or a Hubbard U."}, "structure": {"cell": {"a": 5.838, "b": 4.374, "c": 6.374, "beta": 115.37}, "sites": [["Li", "4e", 0.067, 0.2106, 0.1566], ["B", "4e", 0.3753, 0.6761, 0.2277], ["O", "4e", 0.1439, 0.7232, 0.6836], ["O", "4e", 0.4143, 0.144, 0.741]], "relaxed_in": "PBE+D3", "starting_structure": "a measured one from the Crystallography Open Database", "before_relaxation": {"space_group": "P2_1/c", "cell": {"a": 5.838, "b": 4.348, "c": 6.449, "beta": 115.12}, "sites": [["Li", "4e", 0.0678, 0.2131, 0.1563], ["B", "4e", 0.3767, 0.6735, 0.228], ["O", "4e", 0.1452, 0.7259, 0.6831], ["O", "4e", 0.4154, 0.145, 0.7408]]}}, "values": {"volume_Å3_per_atom": 9.19, "density_g_per_cm3": 2.25, "formation_energy_eV_per_atom": -2.42, "band_gap_eV": 5.73, "least_direct_gap_eV": 5.73, "magnetic_order": "none"}, "measured": ["Measured at an unlisted temperature: a = 5.838 Å, b = 4.348 Å, c = 6.449 Å and β = 115.12° (Zachariasen, Acta Crystallographica 17, 749, 1964; COD 2310701). The relaxed volume is 0.8% smaller. In the measured cell, the relaxed fractional coordinates put every atom within 0.02 Å of its measured place."], "notes_on_the_results": {"notes": ["Relaxed LiBO₂: space group P2_1/c, 16 atoms in the primitive cell, 9.19 Å³ per atom, 2.25 g/cm³", "Neighbours: Li has 5 O (4 at 1.93 to 1.98 and 1 at 2.51 Å). B has 3 O (1 at 1.33, 1 at 1.40 and 1 at 1.42 Å). O1 has 1 B at 1.33 Å and 4 Li (3 at 1.93 to 1.98 and 1 at 2.51 Å). O2 has 2 B at 1.40 and 1.42 Å (132° apart) and 1 Li at 1.97 Å. The shortest Li–Li distance is 2.58 Å and Li–B 2.62 Å.", "Formation energy: −2.420 eV per atom, from bcc Li (space group Im-3m), α-rhombohedral B (space group R-3m) and O₂ molecules.", "Magnetism: no moments survive from a start with parallel spins.", "Band gap (PBE+D3): 5.73 eV, direct, at Γ."]}, "run_times": {"this_calculation": ["PBE+D3 single point, 2 runs (16 atoms): 5 s (72 k-points, spin-polarised) and 8 s (294 k-points) on 4 vCPUs.", "PBE+D3 relaxation (16 atoms, 72 k-points, 8 steps): 10 s on 4 vCPUs (Intel Xeon).", "PBE+D3 single point with band energies, 2 runs (16 atoms, 72 k-points): 4 s (bands at 5 k-points) and 7 s (bands at 128 k-points) on 4 vCPUs (AMD EPYC).", "s-dftd3, D3 dispersion energies at several volumes (16 atoms): 1 s on 4 vCPUs (Intel Xeon).", "Together these used 2.3 vCPU-minutes."]}}